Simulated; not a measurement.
{"formula": "Ba2P2O7", "space_group": "Amm2", "property": "band gap under pressure", "method": {"name": "r²SCAN, from cells of slightly less and more volume with the shape and atoms relaxed, at 0 K", "program": "dft", "known_error": "In our tests of r²SCAN on nine mostly stiff crystals without moments, the gap's dE/d ln V was on average 1.0 eV from the measured one and its dE/dP 7 meV per GPa, though a soft crystal's error per GPa can be many times that."}, "notes": ["The remaining notes are on the crystal's structure and ground state.", "The gap in r²SCAN is typically 20 to 30% too narrow, by our tests."], "caution": "Some of these results are doubtful; see the notes after them.", "structure": {"cell": {"a": 7.193, "b": 15.966, "c": 9.45}, "sites": [["Ba", "2a", 0, 0, 0], ["Ba", "2b", 0.5, 0, 0.317], ["Ba", "4d", 0, 0.1902, 0.4196], ["Ba", "4e", 0.5, 0.1459, 0.7466], ["P", "4c", 0.2163, 0, 0.5977], ["P", "8f", 0.2794, 0.1695, 0.1198], ["O", "2a", 0, 0, 0.5588], ["O", "4c", 0.2445, 0, 0.757], ["O", "4e", 0.5, 0.1747, 0.1598], ["O", "8f", 0.2033, 0.2509, 0.1785], ["O", "8f", 0.211, 0.0926, 0.1983], ["O", "8f", 0.2563, 0.1622, 0.961], ["O", "8f", 0.2895, 0.0792, 0.5273]], "relaxed_in": "r²SCAN", "starting_structure": "a calculated one from the Alexandria database"}, "values": {"gap_slope_with_pressure_meV_per_GPa": 25.9, "gap_slope_with_log_volume_eV": -1.26, "least_direct_gap_slope_with_log_volume_eV": -1.26, "hydrostatic_bulk_modulus_GPa": 48.4}, "ground_state": {"method": "r²SCAN", "program": "dft", "energy_above_hull_meV_per_atom": 38, "band_gap_eV": 5.22, "magnetic_order": "none"}, "notes_on_the_results": {"notes": ["With 2% less and more volume (steps of 0.02 in ln V), and the shape and atoms relaxed, the pressure changes by +1.03 and −0.91 GPa, which is a bulk modulus of 48.4 GPa. Each 1% of volume changes a by 0.25%, b by 0.49% and c by 0.25%.", "The r²SCAN gap changes by +25 meV when squeezed and by −26 meV when stretched, so dE/d ln V is −1.26 eV and dE/dP is 25.9 meV per GPa.", "The gap stays direct, so the least direct gap has nearly the same slope.", "Its elastic constants didn't settle whether the structure is mechanically stable, and these results are for it with its symmetry kept.", "The remaining notes are on the crystal's structure and ground state.", "The crystal's relaxation moved far from the starting structure.", "The crystal lies 38 meV per atom above another structure of this formula, a measured one (COD 2228584) in space group Pnma."]}, "run_times": {"this_property": ["r²SCAN relaxation in a fixed cell, 6 runs (33 atoms, 80 k-points): from 33 s (6 steps) to 92 s (7 steps) on 16 vCPUs, summing to 6.7 min.", "r²SCAN single point with band energies, 3 runs (33 atoms, 24 k-points): from 17 s (bands at 30 k-points) to 25 s (bands at 33 k-points) on 16 vCPUs (Intel Xeon), summing to 65 s.", "Together these used 2.1 vCPU-hours."]}}